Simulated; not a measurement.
{"formula": "Y3Ni2Rh4", "space_group": "P-1", "property": "electric field gradients and quadrupole couplings", "method": {"name": "r²SCAN", "program": "our DFT code", "known_error": "In our tests on 74 crystals, 83 quadrupole couplings of various elements lay typically 10% from the measured ones, and within 25% four times in five, though small ones can be far off."}, "notes": ["The gradients are for atoms at rest. Vzz is the tensor's principal value of largest size. A coupling is the size of eQVzz/h, for the isotope's tabulated quadrupole moment Q (Stone, IAEA, INDC(NDS)-0833, 2021). A site's number counts its element's sites in the structure's order."], "caution": "Some of these results are doubtful; see the notes after them.", "structure": {"cell": {"a": 5.095, "b": 5.145, "c": 12.977, "alpha": 87.98, "beta": 88.84, "gamma": 62.3}, "sites": [["Y", "2i", 0.1599, 0.1664, 0.2082], ["Y", "2i", 0.1669, 0.1714, 0.4568], ["Y", "2i", 0.4957, 0.5094, 0.1235], ["Ni", "1a", 0, 0, 0], ["Ni", "1d", 0.5, 0, 0], ["Ni", "2i", 0.3385, 0.33, 0.6672], ["Rh", "1c", 0, 0.5, 0], ["Rh", "1h", 0.5, 0.5, 0.5], ["Rh", "2i", 0.1609, 0.6696, 0.3316], ["Rh", "2i", 0.1825, 0.1566, 0.8361], ["Rh", "2i", 0.3372, 0.8304, 0.6672]], "relaxed_in": "r²SCAN", "starting_structure": "a guess, made by putting other elements into another crystal's structure, and relaxing or resizing it with learned potentials"}, "values": {"sites": {"Y1": {"Vzz_1e21_V_per_m2": -0.41, "asymmetry": 0.52}, "Y2": {"Vzz_1e21_V_per_m2": 0.07, "asymmetry": 0.77}, "Y3": {"Vzz_1e21_V_per_m2": -0.32, "asymmetry": 0.55}, "Ni1": {"Vzz_1e21_V_per_m2": -1.84, "asymmetry": 0.39, "Vzz_axis": "at 38° to its shortest bond (to Ni)", "isotope": "61Ni", "quadrupole_coupling_size_MHz": 7.2, "highest_NQR_line_MHz": 3.69}, "Ni2": {"Vzz_1e21_V_per_m2": -2.26, "asymmetry": 0.69, "Vzz_axis": "at 35° to its shortest bond (to Ni)", "isotope": "61Ni", "quadrupole_coupling_size_MHz": 8.85, "highest_NQR_line_MHz": 4.76}, "Ni3": {"Vzz_1e21_V_per_m2": -1.45, "asymmetry": 0.24, "Vzz_axis": "at 35° to its shortest bond (to Rh)", "isotope": "61Ni", "quadrupole_coupling_size_MHz": 5.66, "highest_NQR_line_MHz": 2.86}, "Rh1": {"Vzz_1e21_V_per_m2": -8.27, "asymmetry": 0.21}, "Rh2": {"Vzz_1e21_V_per_m2": -7.01, "asymmetry": 0.5}, "Rh3": {"Vzz_1e21_V_per_m2": -6.76, "asymmetry": 0.54}, "Rh4": {"Vzz_1e21_V_per_m2": -7.7, "asymmetry": 0.47}, "Rh5": {"Vzz_1e21_V_per_m2": -7.36, "asymmetry": 0.49}}}, "ground_state": {"method": "r²SCAN", "program": "our DFT code", "energy_above_hull_meV_per_atom": 12, "magnetic_order": "none"}, "notes_on_the_results": {"notes": ["By Löwdin's projections, Ni1's d orbitals hold 8.81 electrons, and dxy + dx²−y² − (dxz + dyz)/2 − dz² is +0.10, with z along the axis of Vzz; Ni2's d orbitals hold 8.83 electrons, and dxy + dx²−y² − (dxz + dyz)/2 − dz² is +0.09, with z along the axis of Vzz; Ni3's d orbitals hold 8.79 electrons, and dxy + dx²−y² − (dxz + dyz)/2 − dz² is +0.11, with z along the axis of Vzz. These counts move charge from anions to cations, so they compare only between sites with like neighbours, and to about 0.03 electron. A positive imbalance makes Vzz more positive, but uneven p orbitals, which aren't counted, often outweigh it.", "The gradient at Ni1, Ni2 and Ni3 is less sure than the known error says. In our repeats of gradients over 0.3 × 10²¹ V/m² that passed our other checks, our DFT code's and VASP's sizes differed by over a quarter at 17 of 48 sites of Ni and 12 of 44 of Ir, against 4% of all others.", "At Y1, Y2, Y3, Rh1, Rh2, Rh3, Rh4 and Rh5, a coarser mesh of k-points may change the gradient by up to a quarter, or by 0.04 × 10²¹ V/m² where it is small."]}, "run_times": {"this_property": ["Our DFT code, r²SCAN single point with electric field gradients, 2 runs (18 atoms): 1.7 min (320 k-points) and 2.9 min (672 k-points) on 16 vCPUs (Intel Xeon).", "Our DFT code, r²SCAN single point (18 atoms, 320 k-points): 56 s on 16 vCPUs (AMD EPYC).", "Together these used 87 vCPU-minutes."]}}